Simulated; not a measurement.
{"material": "amorphous P₀.₆Sc₀.₄O₂.₁ on GaN", "family": "amorphous insulators on GaN and silicon carbide", "design": {"channel": "GaN", "host": "P", "guest": "Sc", "share": 0.4, "nitrogen": 0}, "what": "one periodic stack of amorphous P₀.₆Sc₀.₄O₂.₁ and GaN(0001), with two interfaces", "formula": "Ga120Sc15H18N120O89P23", "method": "Quenched from the melt with the learned potential PET-MAD, and partly relaxed in r²SCAN with the channel's inner planes held. The barriers use this stack's line-up, HSE06 edges for the channel, and dielectric-dependent PBE0 edges for the vibrating glass. The channel is two mirrored halves, whose backs are capped with hydrogen and face each other across a gap.", "check_against_measurements": {"summary": "Barriers for holes were compared with 18 photoemission values from three groups, mostly of simple oxides on GaN. A change of insulator within one group's values was 0.63 eV off, against 1.03 eV for predicting no change, but among the metal oxides alone it was hardly better than predicting no change. Barriers for electrons failed the same check (1.6 eV off, no better than no change), and oxynitrides, the interface's own dipole and the other properties are unchecked.", "properties": {"barrier for holes": {"bar": "missed, with an error in a change of 0.63 eV, where 0.5 was allowed and predicting no change gives 1.03", "least_change_taken_as_resolved": "0.65 eV"}}, "failed": {"barrier for electrons": "an error in a change of 1.63 eV, against a bar of 0.50 and 1.60 for predicting no change"}}, "known_limit": "Against 12 measured cases on GaN and SiC, ten of this method's conduction edges were within about 0.8 eV, as often high as low. MgO's was about 3 eV too low, and that of an oxide of Al and Ti 1.5 eV too high. So a change in the barrier for electrons between insulators was no better than predicting none.", "caveats": ["By our own rule, a cell is partly crystallised if its cations' strongest Bragg peak is over half a perfect crystal's. Glassy ones have 0.15 to 0.4 of it, and some lie between.", "The hybrid's gaps of these glasses can miss those of real films by about 2 eV either way. Silica's is 9.9 eV against a measured 8.9 (Afanas'ev and Stesmans, 2000), and MgO's barriers on GaN are 2.3 eV for holes and 0.1 for electrons, against a measured 1.2 and 2.8 (Supardan and colleagues, 2019)."], "quench_ps": 13.8, "partly_crystallised": false, "strongest_bragg_peak_of_the_cations": 0.189, "barriers_ev": {"electrons": 4.218, "holes": 1.26}, "r2scan_gap_at_one_k_point_ev": 1.832, "largest_force_left_ev_angstrom": 0.063, "structure_from_learned_potential": {"lattice_angstrom": [[9.567, 5.524, 0.0], [-9.567, 5.524, 0.0], [0.0, 0.0, 49.588]], "sites_fractional": [["Ga", 0.0041, 0.5056, 0.5676], ["Ga", 0.166, 0.8343, 0.5673], ["Ga", 0.0032, 0.0015, 0.5618], ["Ga", 0.1642, 0.3306, 0.5644], ["Ga", 0.3371, 0.6687, 0.5642], ["Ga", 0.3433, 0.168, 0.5664], ["Ga", 0.4999, 0.5011, 0.5643], ["Ga", 0.6694, 0.8357, 0.5631], ["Ga", 0.4939, 0.9934, 0.5669], ["Ga", 0.6682, 0.3395, 0.5662], ["Ga", 0.8359, 0.6732, 0.565], ["Ga", 0.8353, 0.1691, 0.5645], ["N", 0.1708, 0.6699, 0.553], ["N", 0.3333, 0.999, 0.5531], ["N", 0.1746, 0.1672, 0.5529], ["N", 0.3306, 0.4978, 0.5529], ["N", 0.5043, 0.8365, 0.5518], ["N", 0.5017, 0.3359, 0.5522], ["N", 0.6667, 0.667, 0.5522], ["N", 0.8363, 0.0042, 0.5511], ["N", 0.6639, 0.1661, 0.5553], ["N", 0.8352, 0.5046, 0.5538], ["N", 0.0012, 0.835, 0.5515], ["N", 0.0005, 0.3373, 0.5527], ["Ga", 0.1667, 0.6672, 0.5138], ["Ga", 0.3328, 0.9993, 0.5138], ["Ga", 0.1689, 0.167, 0.5131], ["Ga", 0.333, 0.4999, 0.5132], ["Ga", 0.5004, 0.8343, 0.5128], ["Ga", 0.5, 0.3332, 0.5132], ["Ga", 0.667, 0.6664, 0.5129], ["Ga", 0.8335, 0.0007, 0.5123], ["Ga", 0.6655, 0.1661, 0.5142], ["Ga", 0.8339, 0.5006, 0.5139], ["Ga", 0.0007, 0.8329, 0.5127], ["Ga", 0.0002, 0.3348, 0.5134], ["N", 0.0, 0.5, 0.5005], ["N", 0.1667, 0.8333, 0.5005], ["N", 0.0, 0.0, 0.5005], ["N", 0.1667, 0.3333, 0.5005], ["N", 0.3333, 0.6667, 0.5005], ["N", 0.3333, 0.1667, 0.5005], ["N", 0.5, 0.5, 0.5005], ["N", 0.6667, 0.8333, 0.5005], ["N", 0.5, 0.0, 0.5005], ["N", 0.6667, 0.3333, 0.5005], ["N", 0.8333, 0.6667, 0.5005], ["N", 0.8333, 0.1667, 0.5005], ["Ga", 0.0, 0.5, 0.4611], ["Ga", 0.1667, 0.8333, 0.4611], ["Ga", 0.0, 0.0, 0.4611], ["Ga", 0.1667, 0.3333, 0.4611], ["Ga", 0.3333, 0.6667, 0.4611], ["Ga", 0.3333, 0.1667, 0.4611], ["Ga", 0.5, 0.5, 0.4611], ["Ga", 0.6667, 0.8333, 0.4611], ["Ga", 0.5, 0.0, 0.4611], ["Ga", 0.6667, 0.3333, 0.4611], ["Ga", 0.8333, 0.6667, 0.4611], ["Ga", 0.8333, 0.1667, 0.4611], ["N", 0.1667, 0.6667, 0.4482], ["N", 0.3333, 1.0, 0.4482], ["N", 0.1667, 0.1667, 0.4482], ["N", 0.3333, 0.5, 0.4482], ["N", 0.5, 0.8333, 0.4482], ["N", 0.5, 0.3333, 0.4482], ["N", 0.6667, 0.6667, 0.4482], ["N", 0.8333, 1.0, 0.4482], ["N", 0.6667, 0.1667, 0.4482], ["N", 0.8333, 0.5, 0.4482], ["N", 0.0, 0.8333, 0.4482], ["N", 1.0, 0.3333, 0.4482], ["Ga", 0.1667, 0.6667, 0.4087], ["Ga", 0.3333, 1.0, 0.4087], ["Ga", 0.1667, 0.1667, 0.4087], ["Ga", 0.3333, 0.5, 0.4087], ["Ga", 0.5, 0.8333, 0.4087], ["Ga", 0.5, 0.3333, 0.4087], ["Ga", 0.6667, 0.6667, 0.4087], ["Ga", 0.8333, 1.0, 0.4087], ["Ga", 0.6667, 0.1667, 0.4087], ["Ga", 0.8333, 0.5, 0.4087], ["Ga", 0.0, 0.8333, 0.4087], ["Ga", 1.0, 0.3333, 0.4087], ["N", 0.0, 0.5, 0.3958], ["N", 0.1667, 0.8333, 0.3958], ["N", 0.0, 0.0, 0.3958], ["N", 0.1667, 0.3333, 0.3958], ["N", 0.3333, 0.6667, 0.3958], ["N", 0.3333, 0.1667, 0.3958], ["N", 0.5, 0.5, 0.3958], ["N", 0.6667, 0.8333, 0.3958], ["N", 0.5, 0.0, 0.3958], ["N", 0.6667, 0.3333, 0.3958], ["N", 0.8333, 0.6667, 0.3958], ["N", 0.8333, 0.1667, 0.3958], ["Ga", 0.0, 0.5, 0.3563], ["Ga", 0.1667, 0.8333, 0.3563], ["Ga", 0.0, 0.0, 0.3563], ["Ga", 0.1667, 0.3333, 0.3563], ["Ga", 0.3333, 0.6667, 0.3563], ["Ga", 0.3333, 0.1667, 0.3563], ["Ga", 0.5, 0.5, 0.3563], ["Ga", 0.6667, 0.8333, 0.3563], ["Ga", 0.5, 0.0, 0.3563], ["Ga", 0.6667, 0.3333, 0.3563], ["Ga", 0.8333, 0.6667, 0.3563], ["Ga", 0.8333, 0.1667, 0.3563], ["N", 0.1667, 0.6667, 0.3434], ["N", 0.3333, 1.0, 0.3434], ["N", 0.1667, 0.1667, 0.3434], ["N", 0.3333, 0.5, 0.3434], ["N", 0.5, 0.8333, 0.3434], ["N", 0.5, 0.3333, 0.3434], ["N", 0.6667, 0.6667, 0.3434], ["N", 0.8333, 1.0, 0.3434], ["N", 0.6667, 0.1667, 0.3434], ["N", 0.8333, 0.5, 0.3434], ["N", 0.0, 0.8333, 0.3434], ["N", 1.0, 0.3333, 0.3434], ["H", 0.3333, 1.0, 0.3228], ["H", 0.1667, 0.1667, 0.3228], ["H", 0.3333, 0.5, 0.3228], ["H", 0.5, 0.8333, 0.3228], ["H", 0.6667, 0.6667, 0.3228], ["H", 0.6667, 0.1667, 0.3228], ["H", 0.8333, 0.5, 0.3228], ["H", 0.0, 0.8333, 0.3228], ["H", 1.0, 0.3333, 0.3228], ["Ga", 0.0021, 0.4951, 0.9993], ["Ga", 0.1689, 0.8325, 0.0067], ["Ga", 0.0019, 0.0028, 0.0011], ["Ga", 0.1708, 0.3364, 0.0007], ["Ga", 0.3388, 0.6658, 0.9982], ["Ga", 0.3424, 0.1676, 0.9979], ["Ga", 0.4978, 0.4974, 0.9996], ["Ga", 0.6685, 0.8319, 0.0009], ["Ga", 0.5059, 0.9984, 0.0023], ["Ga", 0.6675, 0.3307, 0.9997], ["Ga", 0.8333, 0.6687, 0.9987], ["Ga", 0.8388, 0.1696, 0.9999], ["N", 0.1684, 0.6644, 0.012], ["N", 0.336, 0.9995, 0.0134], ["N", 0.1741, 0.1669, 0.0112], ["N", 0.3333, 0.5005, 0.0139], ["N", 0.5035, 0.832, 0.0135], ["N", 0.5024, 0.332, 0.0129], ["N", 0.6681, 0.6646, 0.0131], ["N", 0.8343, 0.0012, 0.0134], ["N", 0.6727, 0.1682, 0.0137], ["N", 0.8359, 0.5018, 0.0106], ["N", 0.0016, 0.8334, 0.0132], ["N", 0.0028, 0.3333, 0.0144], ["Ga", 0.1672, 0.6641, 0.0525], ["Ga", 0.3351, 0.0021, 0.0531], ["Ga", 0.1686, 0.1675, 0.0517], ["Ga", 0.3335, 0.5002, 0.0524], ["Ga", 0.5004, 0.8324, 0.0525], ["Ga", 0.5003, 0.3335, 0.052], ["Ga", 0.6663, 0.6659, 0.0522], ["Ga", 0.8327, 0.0006, 0.0525], ["Ga", 0.6686, 0.1677, 0.0526], ["Ga", 0.8335, 0.5002, 0.0514], ["Ga", 0.9984, 0.8329, 0.053], ["Ga", 0.0002, 0.3329, 0.0527], ["N", 0.0, 0.5, 0.0653], ["N", 0.1667, 0.8333, 0.0653], ["N", 0.0, 0.0, 0.0653], ["N", 0.1667, 0.3333, 0.0653], ["N", 0.3333, 0.6667, 0.0653], ["N", 0.3333, 0.1667, 0.0653], ["N", 0.5, 0.5, 0.0653], ["N", 0.6667, 0.8333, 0.0653], ["N", 0.5, 0.0, 0.0653], ["N", 0.6667, 0.3333, 0.0653], ["N", 0.8333, 0.6667, 0.0653], ["N", 0.8333, 0.1667, 0.0653], ["Ga", 0.0, 0.5, 0.1047], ["Ga", 0.1667, 0.8333, 0.1047], ["Ga", 0.0, 0.0, 0.1047], ["Ga", 0.1667, 0.3333, 0.1047], ["Ga", 0.3333, 0.6667, 0.1047], ["Ga", 0.3333, 0.1667, 0.1047], ["Ga", 0.5, 0.5, 0.1047], ["Ga", 0.6667, 0.8333, 0.1047], ["Ga", 0.5, 0.0, 0.1047], ["Ga", 0.6667, 0.3333, 0.1047], ["Ga", 0.8333, 0.6667, 0.1047], ["Ga", 0.8333, 0.1667, 0.1047], ["N", 0.1667, 0.6667, 0.1177], ["N", 0.3333, 1.0, 0.1177], ["N", 0.1667, 0.1667, 0.1177], ["N", 0.3333, 0.5, 0.1177], ["N", 0.5, 0.8333, 0.1177], ["N", 0.5, 0.3333, 0.1177], ["N", 0.6667, 0.6667, 0.1177], ["N", 0.8333, 1.0, 0.1177], ["N", 0.6667, 0.1667, 0.1177], ["N", 0.8333, 0.5, 0.1177], ["N", 0.0, 0.8333, 0.1177], ["N", 1.0, 0.3333, 0.1177], ["Ga", 0.1667, 0.6667, 0.1571], ["Ga", 0.3333, 1.0, 0.1571], ["Ga", 0.1667, 0.1667, 0.1571], ["Ga", 0.3333, 0.5, 0.1571], ["Ga", 0.5, 0.8333, 0.1571], ["Ga", 0.5, 0.3333, 0.1571], ["Ga", 0.6667, 0.6667, 0.1571], ["Ga", 0.8333, 1.0, 0.1571], ["Ga", 0.6667, 0.1667, 0.1571], ["Ga", 0.8333, 0.5, 0.1571], ["Ga", 0.0, 0.8333, 0.1571], ["Ga", 1.0, 0.3333, 0.1571], ["N", 0.0, 0.5, 0.17], ["N", 0.1667, 0.8333, 0.17], ["N", 0.0, 0.0, 0.17], ["N", 0.1667, 0.3333, 0.17], ["N", 0.3333, 0.6667, 0.17], ["N", 0.3333, 0.1667, 0.17], ["N", 0.5, 0.5, 0.17], ["N", 0.6667, 0.8333, 0.17], ["N", 0.5, 0.0, 0.17], ["N", 0.6667, 0.3333, 0.17], ["N", 0.8333, 0.6667, 0.17], ["N", 0.8333, 0.1667, 0.17], ["Ga", 0.0, 0.5, 0.2095], ["Ga", 0.1667, 0.8333, 0.2095], ["Ga", 0.0, 0.0, 0.2095], ["Ga", 0.1667, 0.3333, 0.2095], ["Ga", 0.3333, 0.6667, 0.2095], ["Ga", 0.3333, 0.1667, 0.2095], ["Ga", 0.5, 0.5, 0.2095], ["Ga", 0.6667, 0.8333, 0.2095], ["Ga", 0.5, 0.0, 0.2095], ["Ga", 0.6667, 0.3333, 0.2095], ["Ga", 0.8333, 0.6667, 0.2095], ["Ga", 0.8333, 0.1667, 0.2095], ["N", 0.1667, 0.6667, 0.2224], ["N", 0.3333, 1.0, 0.2224], ["N", 0.1667, 0.1667, 0.2224], ["N", 0.3333, 0.5, 0.2224], ["N", 0.5, 0.8333, 0.2224], ["N", 0.5, 0.3333, 0.2224], ["N", 0.6667, 0.6667, 0.2224], ["N", 0.8333, 1.0, 0.2224], ["N", 0.6667, 0.1667, 0.2224], ["N", 0.8333, 0.5, 0.2224], ["N", 0.0, 0.8333, 0.2224], ["N", 1.0, 0.3333, 0.2224], ["H", 0.3333, 1.0, 0.243], ["H", 0.1667, 0.1667, 0.243], ["H", 0.3333, 0.5, 0.243], ["H", 0.5, 0.8333, 0.243], ["H", 0.6667, 0.6667, 0.243], ["H", 0.6667, 0.1667, 0.243], ["H", 0.8333, 0.5, 0.243], ["H", 0.0, 0.8333, 0.243], ["H", 1.0, 0.3333, 0.243], ["O", 0.4762, 0.723, 0.859], ["Sc", 0.5263, 0.599, 0.8386], ["Sc", 0.6501, 0.1954, 0.6795], ["O", 0.5278, 0.8387, 0.64], ["P", 0.5191, 0.149, 0.953], ["O", 0.3704, 0.8317, 0.8878], ["O", 0.2296, 0.4166, 0.6914], ["O", 0.7934, 0.1455, 0.6829], ["O", 0.8922, 0.6384, 0.6581], ["O", 0.7065, 0.8532, 0.6001], ["O", 0.9046, 0.873, 0.6935], ["O", 0.2433, 0.2728, 0.8968], ["O", 0.6955, 0.8261, 0.9633], ["P", 0.1947, 0.3413, 0.7679], ["P", 0.6711, 0.1368, 0.7882], ["O", 0.219, 0.007, 0.7165], ["P", 0.9918, 0.1623, 0.6134], ["O", 0.8445, 0.8733, 0.9228], ["Sc", 0.7954, 0.2057, 0.8515], ["Sc", 0.7495, 0.7067, 0.6751], ["O", 0.5198, 0.0118, 0.8], ["Sc", 0.1288, 0.384, 0.8863], ["O", 0.501, 0.3388, 0.9014], ["O", 0.0012, 0.5359, 0.882], ["O", 0.4468, 0.9368, 0.6033], ["O", 0.5196, 0.9719, 0.681], ["O", 0.2931, 0.9205, 0.8266], ["P", 0.4236, 0.728, 0.8877], ["O", 0.6521, 0.259, 0.7812], ["O", 0.0551, 0.2025, 0.7789], ["P", 0.4364, 0.0476, 0.8214], ["P", 0.8652, 0.5126, 0.8721], ["P", 0.3567, 0.1452, 0.7178], ["O", 0.5536, 0.7866, 0.907], ["O", 0.0056, 0.5209, 0.6034], ["O", 0.8777, 0.2003, 0.9629], ["O", 0.2722, 0.7383, 0.6365], ["O", 0.3998, 0.1509, 0.8077], ["O", 0.6169, 0.721, 0.7469], ["P", 0.6179, 0.4977, 0.8969], ["Sc", 0.8853, 0.0425, 0.6768], ["O", 0.4365, 0.4147, 0.8162], ["P", 0.5259, 0.2627, 0.6209], ["O", 0.3805, 0.1445, 0.9616], ["O", 0.3111, 0.3085, 0.769], ["O", 0.6179, 0.4972, 0.7567], ["P", 0.8513, 0.7629, 0.8442], ["O", 0.8075, 0.4159, 0.6853], ["P", 0.686, 0.6304, 0.7397], ["O", 0.4969, 0.5068, 0.6009], ["O", 0.4711, 0.489, 0.9644], ["O", 0.4066, 0.7095, 0.6826], ["O", 0.5695, 0.19, 0.6407], ["O", 0.6426, 0.2891, 0.9632], ["O", 0.0216, 0.3324, 0.9219], ["O", 0.466, 0.1735, 0.6969], ["O", 0.8436, 0.87, 0.6426], ["Sc", 0.7418, 0.9168, 0.7555], ["O", 0.3218, 0.5839, 0.8996], ["O", 0.9883, 0.8635, 0.8309], ["O", 0.7804, 0.3828, 0.8551], ["P", 0.8398, 0.8473, 0.9528], ["O", 0.4006, 0.1691, 0.6024], ["O", 0.1887, 0.1958, 0.8257], ["O", 0.2066, 0.4653, 0.7806], ["O", 0.1287, 0.2698, 0.6005], ["Sc", 0.1727, 0.0086, 0.8168], ["O", 0.8431, 0.7254, 0.7461], ["P", 0.5299, 0.8473, 0.6733], ["Sc", 0.7481, 0.9206, 0.8936], ["Sc", 0.2446, 0.5551, 0.6649], ["P", 0.3141, 0.3273, 0.8358], ["O", 0.8494, 0.7341, 0.6017], ["O", 0.8611, 0.9639, 0.7888], ["O", 0.8649, 0.1643, 0.6017], ["O", 0.2888, 0.4337, 0.8503], ["O", 0.9856, 0.6596, 0.7047], ["O", 0.1501, 0.3277, 0.7365], ["Sc", 0.0542, 0.6737, 0.6273], ["Sc", 0.4641, 0.6202, 0.9406], ["O", 0.1334, 0.8282, 0.6024], ["O", 0.3388, 0.4804, 0.6396], ["O", 0.3674, 0.685, 0.9629], ["O", 0.9517, 0.0107, 0.7433], ["O", 0.393, 0.6896, 0.6], ["O", 0.6907, 0.0631, 0.764], ["P", 0.831, 0.8525, 0.6129], ["O", 0.4751, 0.3508, 0.6383], ["O", 0.6517, 0.3612, 0.6029], ["O", 0.068, 0.1595, 0.6973], ["O", 0.1432, 0.3353, 0.964], ["O", 0.8811, 0.6453, 0.8561], ["O", 0.106, 0.0006, 0.7793], ["O", 0.6169, 0.5858, 0.9189], ["O", 0.7737, 0.1663, 0.811], ["P", 0.3508, 0.2367, 0.888], ["O", 0.5999, 0.6067, 0.6461], ["O", 0.7623, 0.4998, 0.8968], ["O", 0.9784, 0.2598, 0.864], ["O", 0.5356, 0.1344, 0.9231], ["O", 0.9704, 0.0048, 0.6016], ["O", 0.8165, 0.8345, 0.8667], ["O", 0.9981, 0.1575, 0.6429], ["P", 0.0114, 0.3328, 0.9523], ["O", 0.5917, 0.5351, 0.869], ["Sc", 0.4952, 0.3129, 0.7754], ["P", 0.4057, 0.8037, 0.6195], ["P", 0.188, 0.2892, 0.7083], ["O", 0.422, 0.1733, 0.7457], ["O", 0.0571, 0.5559, 0.6663], ["P", 0.4764, 0.4937, 0.6314], ["O", 0.7265, 0.694, 0.8251], ["O", 0.9666, 0.9782, 0.9648], ["O", 0.6672, 0.5987, 0.7093], ["O", 0.8486, 0.7172, 0.9619], ["O", 0.3857, 0.2718, 0.8569], ["O", 0.6674, 0.8532, 0.6804], ["O", 0.5266, 0.1023, 0.8467], ["P", 0.9313, 0.5606, 0.6804], ["P", 0.9976, 0.043, 0.7731], ["O", 0.3278, 0.0919, 0.8906], ["Sc", 0.4908, 0.038, 0.8876], ["Sc", 0.0087, 0.8459, 0.7205], ["O", 0.318, 0.2699, 0.7124], ["O", 0.0071, 0.4643, 0.9626], ["O", 0.6884, 0.0535, 0.8804], ["O", 0.5195, 0.0213, 0.9658]]}, "structure_after_r2scan": {"lattice_angstrom": [[9.567, 5.524, 0.0], [-9.567, 5.524, 0.0], [0.0, 0.0, 49.588]], "sites_fractional": [["Ga", 0.0013, 0.5046, 0.568], ["Ga", 0.1631, 0.8333, 0.5675], ["Ga", 0.0005, 0.0002, 0.5624], ["Ga", 0.1619, 0.3294, 0.5648], ["Ga", 0.3341, 0.6669, 0.5644], ["Ga", 0.3394, 0.1672, 0.566], ["Ga", 0.4968, 0.4996, 0.5642], ["Ga", 0.6664, 0.8347, 0.5632], ["Ga", 0.49, 0.9913, 0.5671], ["Ga", 0.6646, 0.3382, 0.5665], ["Ga", 0.8333, 0.6722, 0.5654], ["Ga", 0.833, 0.1682, 0.5653], ["N", 0.1683, 0.6688, 0.5531], ["N", 0.3308, 0.9983, 0.553], ["N", 0.1709, 0.1658, 0.5529], ["N", 0.3276, 0.4965, 0.5527], ["N", 0.5015, 0.8351, 0.5519], ["N", 0.4992, 0.3349, 0.552], ["N", 0.6641, 0.666, 0.5523], ["N", 0.8342, 0.0035, 0.5514], ["N", 0.6614, 0.1648, 0.5557], ["N", 0.8321, 0.5035, 0.554], ["N", 0.9981, 0.8343, 0.5517], ["N", 0.9981, 0.3359, 0.553], ["Ga", 0.1664, 0.667, 0.514], ["Ga", 0.3325, 0.9991, 0.5139], ["Ga", 0.1683, 0.1669, 0.5132], ["Ga", 0.3323, 0.4996, 0.5133], ["Ga", 0.5, 0.8341, 0.513], ["Ga", 0.4999, 0.3332, 0.5132], ["Ga", 0.6668, 0.6663, 0.5131], ["Ga", 0.8334, 0.0008, 0.5126], ["Ga", 0.6652, 0.166, 0.5145], ["Ga", 0.8336, 0.5006, 0.5142], ["Ga", 0.0003, 0.8329, 0.5129], ["Ga", 0.9999, 0.3347, 0.5137], ["N", 0.0, 0.5, 0.5005], ["N", 0.1667, 0.8333, 0.5005], ["N", 0.0, 0.0, 0.5005], ["N", 0.1667, 0.3333, 0.5005], ["N", 0.3333, 0.6667, 0.5005], ["N", 0.3333, 0.1667, 0.5005], ["N", 0.5, 0.5, 0.5005], ["N", 0.6667, 0.8333, 0.5005], ["N", 0.5, 0.0, 0.5005], ["N", 0.6667, 0.3333, 0.5005], ["N", 0.8333, 0.6667, 0.5005], ["N", 0.8333, 0.1667, 0.5005], ["Ga", 0.0, 0.5, 0.4611], ["Ga", 0.1667, 0.8333, 0.4611], ["Ga", 0.0, 0.0, 0.4611], ["Ga", 0.1667, 0.3333, 0.4611], ["Ga", 0.3333, 0.6667, 0.4611], ["Ga", 0.3333, 0.1667, 0.4611], ["Ga", 0.5, 0.5, 0.4611], ["Ga", 0.6667, 0.8333, 0.4611], ["Ga", 0.5, 0.0, 0.4611], ["Ga", 0.6667, 0.3333, 0.4611], ["Ga", 0.8333, 0.6667, 0.4611], ["Ga", 0.8333, 0.1667, 0.4611], ["N", 0.1667, 0.6667, 0.4482], ["N", 0.3333, 1.0, 0.4482], ["N", 0.1667, 0.1667, 0.4482], ["N", 0.3333, 0.5, 0.4482], ["N", 0.5, 0.8333, 0.4482], ["N", 0.5, 0.3333, 0.4482], ["N", 0.6667, 0.6667, 0.4482], ["N", 0.8333, 1.0, 0.4482], ["N", 0.6667, 0.1667, 0.4482], ["N", 0.8333, 0.5, 0.4482], ["N", 0.0, 0.8333, 0.4482], ["N", 1.0, 0.3333, 0.4482], ["Ga", 0.1667, 0.6667, 0.4087], ["Ga", 0.3333, 1.0, 0.4087], ["Ga", 0.1667, 0.1667, 0.4087], ["Ga", 0.3333, 0.5, 0.4087], ["Ga", 0.5, 0.8333, 0.4087], ["Ga", 0.5, 0.3333, 0.4087], ["Ga", 0.6667, 0.6667, 0.4087], ["Ga", 0.8333, 1.0, 0.4087], ["Ga", 0.6667, 0.1667, 0.4087], ["Ga", 0.8333, 0.5, 0.4087], ["Ga", 0.0, 0.8333, 0.4087], ["Ga", 1.0, 0.3333, 0.4087], ["N", 0.0, 0.5, 0.3958], ["N", 0.1667, 0.8333, 0.3958], ["N", 0.0, 0.0, 0.3958], ["N", 0.1667, 0.3333, 0.3958], ["N", 0.3333, 0.6667, 0.3958], ["N", 0.3333, 0.1667, 0.3958], ["N", 0.5, 0.5, 0.3958], ["N", 0.6667, 0.8333, 0.3958], ["N", 0.5, 0.0, 0.3958], ["N", 0.6667, 0.3333, 0.3958], ["N", 0.8333, 0.6667, 0.3958], ["N", 0.8333, 0.1667, 0.3958], ["Ga", 0.0, 0.5, 0.3563], ["Ga", 0.1667, 0.8333, 0.3563], ["Ga", 0.0, 0.0, 0.3563], ["Ga", 0.1667, 0.3333, 0.3563], ["Ga", 0.3333, 0.6667, 0.3563], ["Ga", 0.3333, 0.1667, 0.3563], ["Ga", 0.5, 0.5, 0.3563], ["Ga", 0.6667, 0.8333, 0.3563], ["Ga", 0.5, 0.0, 0.3563], ["Ga", 0.6667, 0.3333, 0.3563], ["Ga", 0.8333, 0.6667, 0.3563], ["Ga", 0.8333, 0.1667, 0.3563], ["N", 0.1667, 0.6667, 0.3434], ["N", 0.3333, 1.0, 0.3434], ["N", 0.1667, 0.1667, 0.3434], ["N", 0.3333, 0.5, 0.3434], ["N", 0.5, 0.8333, 0.3434], ["N", 0.5, 0.3333, 0.3434], ["N", 0.6667, 0.6667, 0.3434], ["N", 0.8333, 1.0, 0.3434], ["N", 0.6667, 0.1667, 0.3434], ["N", 0.8333, 0.5, 0.3434], ["N", 0.0, 0.8333, 0.3434], ["N", 1.0, 0.3333, 0.3434], ["H", 0.3333, 1.0, 0.3228], ["H", 0.1667, 0.1667, 0.3228], ["H", 0.3333, 0.5, 0.3228], ["H", 0.5, 0.8333, 0.3228], ["H", 0.6667, 0.6667, 0.3228], ["H", 0.6667, 0.1667, 0.3228], ["H", 0.8333, 0.5, 0.3228], ["H", 0.0, 0.8333, 0.3228], ["H", 1.0, 0.3333, 0.3228], ["Ga", 0.9997, 0.4958, 0.9998], ["Ga", 0.1678, 0.8329, 0.0063], ["Ga", 0.9996, 0.0021, 0.0], ["Ga", 0.1689, 0.3369, 0.0004], ["Ga", 0.3366, 0.6648, 0.9987], ["Ga", 0.3404, 0.1678, 0.998], ["Ga", 0.4973, 0.4979, 0.9993], ["Ga", 0.6674, 0.8327, 0.0011], ["Ga", 0.5041, 0.9984, 0.0022], ["Ga", 0.6653, 0.3299, 0.9993], ["Ga", 0.8304, 0.6692, 0.998], ["Ga", 0.8372, 0.1691, 0.0009], ["N", 0.1665, 0.6647, 0.0123], ["N", 0.3347, 0.9998, 0.0135], ["N", 0.1714, 0.1666, 0.0109], ["N", 0.3325, 0.4993, 0.0139], ["N", 0.5016, 0.832, 0.0134], ["N", 0.5011, 0.3318, 0.0129], ["N", 0.6666, 0.665, 0.0131], ["N", 0.8346, 0.0016, 0.0137], ["N", 0.6709, 0.168, 0.0138], ["N", 0.8329, 0.5022, 0.0106], ["N", 0.9999, 0.8333, 0.0127], ["N", 0.0021, 0.3342, 0.0148], ["Ga", 0.167, 0.6644, 0.0525], ["Ga", 0.3349, 0.002, 0.053], ["Ga", 0.168, 0.1673, 0.0514], ["Ga", 0.3334, 0.4998, 0.0523], ["Ga", 0.5003, 0.8326, 0.0524], ["Ga", 0.5002, 0.3336, 0.0518], ["Ga", 0.6661, 0.6658, 0.052], ["Ga", 0.833, 0.0006, 0.0525], ["Ga", 0.6682, 0.1677, 0.0525], ["Ga", 0.8327, 0.5003, 0.0512], ["Ga", 0.9979, 0.833, 0.0526], ["Ga", 0.0004, 0.3331, 0.0529], ["N", 0.0, 0.5, 0.0653], ["N", 0.1667, 0.8333, 0.0653], ["N", 0.0, 0.0, 0.0653], ["N", 0.1667, 0.3333, 0.0653], ["N", 0.3333, 0.6667, 0.0653], ["N", 0.3333, 0.1667, 0.0653], ["N", 0.5, 0.5, 0.0653], ["N", 0.6667, 0.8333, 0.0653], ["N", 0.5, 0.0, 0.0653], ["N", 0.6667, 0.3333, 0.0653], ["N", 0.8333, 0.6667, 0.0653], ["N", 0.8333, 0.1667, 0.0653], ["Ga", 0.0, 0.5, 0.1047], ["Ga", 0.1667, 0.8333, 0.1047], ["Ga", 0.0, 0.0, 0.1047], ["Ga", 0.1667, 0.3333, 0.1047], ["Ga", 0.3333, 0.6667, 0.1047], ["Ga", 0.3333, 0.1667, 0.1047], ["Ga", 0.5, 0.5, 0.1047], ["Ga", 0.6667, 0.8333, 0.1047], ["Ga", 0.5, 0.0, 0.1047], ["Ga", 0.6667, 0.3333, 0.1047], ["Ga", 0.8333, 0.6667, 0.1047], ["Ga", 0.8333, 0.1667, 0.1047], ["N", 0.1667, 0.6667, 0.1177], ["N", 0.3333, 1.0, 0.1177], ["N", 0.1667, 0.1667, 0.1177], ["N", 0.3333, 0.5, 0.1177], ["N", 0.5, 0.8333, 0.1177], ["N", 0.5, 0.3333, 0.1177], ["N", 0.6667, 0.6667, 0.1177], ["N", 0.8333, 1.0, 0.1177], ["N", 0.6667, 0.1667, 0.1177], ["N", 0.8333, 0.5, 0.1177], ["N", 0.0, 0.8333, 0.1177], ["N", 1.0, 0.3333, 0.1177], ["Ga", 0.1667, 0.6667, 0.1571], ["Ga", 0.3333, 1.0, 0.1571], ["Ga", 0.1667, 0.1667, 0.1571], ["Ga", 0.3333, 0.5, 0.1571], ["Ga", 0.5, 0.8333, 0.1571], ["Ga", 0.5, 0.3333, 0.1571], ["Ga", 0.6667, 0.6667, 0.1571], ["Ga", 0.8333, 1.0, 0.1571], ["Ga", 0.6667, 0.1667, 0.1571], ["Ga", 0.8333, 0.5, 0.1571], ["Ga", 0.0, 0.8333, 0.1571], ["Ga", 1.0, 0.3333, 0.1571], ["N", 0.0, 0.5, 0.17], ["N", 0.1667, 0.8333, 0.17], ["N", 0.0, 0.0, 0.17], ["N", 0.1667, 0.3333, 0.17], ["N", 0.3333, 0.6667, 0.17], ["N", 0.3333, 0.1667, 0.17], ["N", 0.5, 0.5, 0.17], ["N", 0.6667, 0.8333, 0.17], ["N", 0.5, 0.0, 0.17], ["N", 0.6667, 0.3333, 0.17], ["N", 0.8333, 0.6667, 0.17], ["N", 0.8333, 0.1667, 0.17], ["Ga", 0.0, 0.5, 0.2095], ["Ga", 0.1667, 0.8333, 0.2095], ["Ga", 0.0, 0.0, 0.2095], ["Ga", 0.1667, 0.3333, 0.2095], ["Ga", 0.3333, 0.6667, 0.2095], ["Ga", 0.3333, 0.1667, 0.2095], ["Ga", 0.5, 0.5, 0.2095], ["Ga", 0.6667, 0.8333, 0.2095], ["Ga", 0.5, 0.0, 0.2095], ["Ga", 0.6667, 0.3333, 0.2095], ["Ga", 0.8333, 0.6667, 0.2095], ["Ga", 0.8333, 0.1667, 0.2095], ["N", 0.1667, 0.6667, 0.2224], ["N", 0.3333, 1.0, 0.2224], ["N", 0.1667, 0.1667, 0.2224], ["N", 0.3333, 0.5, 0.2224], ["N", 0.5, 0.8333, 0.2224], ["N", 0.5, 0.3333, 0.2224], ["N", 0.6667, 0.6667, 0.2224], ["N", 0.8333, 1.0, 0.2224], ["N", 0.6667, 0.1667, 0.2224], ["N", 0.8333, 0.5, 0.2224], ["N", 0.0, 0.8333, 0.2224], ["N", 1.0, 0.3333, 0.2224], ["H", 0.3333, 1.0, 0.243], ["H", 0.1667, 0.1667, 0.243], ["H", 0.3333, 0.5, 0.243], ["H", 0.5, 0.8333, 0.243], ["H", 0.6667, 0.6667, 0.243], ["H", 0.6667, 0.1667, 0.243], ["H", 0.8333, 0.5, 0.243], ["H", 0.0, 0.8333, 0.243], ["H", 1.0, 0.3333, 0.243], ["O", 0.4966, 0.7238, 0.867], ["Sc", 0.5655, 0.6305, 0.84], ["Sc", 0.6324, 0.1865, 0.678], ["O", 0.5148, 0.837, 0.6403], ["P", 0.5124, 0.1457, 0.9528], ["O", 0.3519, 0.8233, 0.8855], ["O", 0.2029, 0.4017, 0.69], ["O", 0.7762, 0.139, 0.6785], ["O", 0.8751, 0.6318, 0.6574], ["O", 0.6989, 0.8513, 0.6002], ["O", 0.8842, 0.8642, 0.694], ["O", 0.2421, 0.2784, 0.9026], ["O", 0.6955, 0.8369, 0.9642], ["P", 0.197, 0.3372, 0.7693], ["P", 0.6488, 0.0942, 0.7878], ["O", 0.1946, 0.9886, 0.7099], ["P", 0.9883, 0.16, 0.6141], ["O", 0.8266, 0.8687, 0.9221], ["Sc", 0.7691, 0.1906, 0.8516], ["Sc", 0.7311, 0.7004, 0.675], ["O", 0.4973, 0.9926, 0.8029], ["Sc", 0.0905, 0.3933, 0.8861], ["O", 0.4976, 0.3353, 0.9005], ["O", 0.9919, 0.5243, 0.8846], ["O", 0.4332, 0.9313, 0.6031], ["O", 0.5006, 0.9636, 0.6817], ["O", 0.2904, 0.9436, 0.8323], ["P", 0.407, 0.7246, 0.8914], ["O", 0.6312, 0.208, 0.7747], ["O", 0.053, 0.1913, 0.7756], ["P", 0.4342, 0.0564, 0.8232], ["P", 0.8595, 0.5092, 0.8737], ["P", 0.3293, 0.1271, 0.7136], ["O", 0.5196, 0.7883, 0.9143], ["O", 0.9986, 0.5172, 0.6038], ["O", 0.8738, 0.1984, 0.9643], ["O", 0.2592, 0.7324, 0.6363], ["O", 0.4088, 0.1644, 0.8083], ["O", 0.5828, 0.678, 0.7509], ["P", 0.6098, 0.4926, 0.8949], ["Sc", 0.8701, 0.0374, 0.6769], ["O", 0.416, 0.4588, 0.8225], ["P", 0.5131, 0.26, 0.6206], ["O", 0.3753, 0.143, 0.9619], ["O", 0.3167, 0.3089, 0.7706], ["O", 0.6124, 0.4635, 0.7531], ["P", 0.8585, 0.7607, 0.8451], ["O", 0.7869, 0.406, 0.6836], ["P", 0.6588, 0.6025, 0.7392], ["O", 0.4773, 0.4954, 0.6004], ["O", 0.4741, 0.4863, 0.964], ["O", 0.3906, 0.7013, 0.6822], ["O", 0.5527, 0.1813, 0.6397], ["O", 0.6375, 0.2851, 0.963], ["O", 0.0041, 0.3287, 0.9229], ["O", 0.4456, 0.1686, 0.6937], ["O", 0.8326, 0.8669, 0.6429], ["Sc", 0.7424, 0.8692, 0.7584], ["O", 0.299, 0.5806, 0.9018], ["O", 0.9982, 0.8829, 0.8379], ["O", 0.7751, 0.3836, 0.8562], ["P", 0.8315, 0.8486, 0.9522], ["O", 0.387, 0.169, 0.6022], ["O", 0.1821, 0.224, 0.8239], ["O", 0.1972, 0.4504, 0.7842], ["O", 0.1244, 0.2658, 0.6008], ["Sc", 0.1776, 0.0392, 0.8231], ["O", 0.8137, 0.7154, 0.7458], ["P", 0.5138, 0.8411, 0.6735], ["Sc", 0.7033, 0.8853, 0.8933], ["Sc", 0.2274, 0.5474, 0.6647], ["P", 0.2893, 0.353, 0.8389], ["O", 0.8414, 0.7316, 0.6021], ["O", 0.8698, 0.9534, 0.7909], ["O", 0.8618, 0.1631, 0.6025], ["O", 0.2343, 0.4279, 0.8555], ["O", 0.9593, 0.6452, 0.7045], ["O", 0.1685, 0.3495, 0.7376], ["Sc", 0.0426, 0.6705, 0.6275], ["Sc", 0.4268, 0.5892, 0.9396], ["O", 0.1234, 0.8234, 0.6023], ["O", 0.3265, 0.476, 0.6398], ["O", 0.3499, 0.6686, 0.9632], ["O", 0.9606, 0.9811, 0.7457], ["O", 0.3843, 0.686, 0.6003], ["O", 0.663, 0.996, 0.7681], ["P", 0.8228, 0.85, 0.6132], ["O", 0.4662, 0.3491, 0.6386], ["O", 0.6403, 0.3587, 0.6029], ["O", 0.0309, 0.1564, 0.7032], ["O", 0.1397, 0.3405, 0.9639], ["O", 0.8949, 0.6517, 0.859], ["O", 0.1198, 0.0057, 0.7846], ["O", 0.5934, 0.5886, 0.9133], ["O", 0.753, 0.143, 0.8109], ["P", 0.3378, 0.2397, 0.8894], ["O", 0.5882, 0.6064, 0.6446], ["O", 0.7581, 0.5026, 0.8983], ["O", 0.9466, 0.2476, 0.8658], ["O", 0.5243, 0.1296, 0.923], ["O", 0.9636, 0.0012, 0.6022], ["O", 0.7776, 0.8026, 0.8648], ["O", 0.9961, 0.1544, 0.6437], ["P", 0.0028, 0.3321, 0.953], ["O", 0.5965, 0.5153, 0.8653], ["Sc", 0.4842, 0.2766, 0.7704], ["P", 0.3935, 0.7993, 0.6196], ["P", 0.167, 0.2839, 0.7095], ["O", 0.3832, 0.1385, 0.7423], ["O", 0.0399, 0.55, 0.6661], ["P", 0.4633, 0.4895, 0.631], ["O", 0.7545, 0.6868, 0.8223], ["O", 0.9647, 0.9764, 0.9636], ["O", 0.6422, 0.5865, 0.7085], ["O", 0.8367, 0.7158, 0.9612], ["O", 0.3541, 0.2798, 0.8582], ["O", 0.6512, 0.847, 0.6807], ["O", 0.5321, 0.1171, 0.8475], ["P", 0.9106, 0.5509, 0.6795], ["P", 0.0052, 0.0324, 0.7749], ["O", 0.3174, 0.0944, 0.8891], ["Sc", 0.4732, 0.0317, 0.8873], ["Sc", 0.9922, 0.8349, 0.7199], ["O", 0.2895, 0.2509, 0.7103], ["O", 0.997, 0.4624, 0.9634], ["O", 0.6622, 0.0322, 0.8805], ["O", 0.5128, 0.0182, 0.9657]]}, "definitions": "The barrier for holes is the channel's valence edge less the insulator's, and that for electrons is the insulator's conduction edge less the channel's. By our own rule, the glass's valence edge passes over one filled level for every 20 anions, which in oxides usually puts it 0.2 to 0.7 eV under the highest, and with nitrogen can put it further. Its conduction edge passes over up to as many empty levels that are spread over fewer than ten atoms.", "run_times": ["r²SCAN and HSE06 on the channel's crystal (4 atoms): 11 s on 16 vCPUs (Intel Xeon).", "melt, quench and vibrations of the glass with PET-MAD, 6 runs (112 atoms): 1,567 to 2,233 s each on 4 vCPUs (AMD EPYC, Intel Xeon).", "r²SCAN relaxation of the glass in the DFT code, 6 runs (112 atoms): 344 to 1,344 s each on 16 vCPUs (Intel Xeon).", "levels of the glass in the DFT code, once with HSE06 and twice with dielectric-dependent PBE0, 6 runs (112 atoms): 433 to 582 s each on 16 vCPUs (Intel Xeon).", "melt and quench of the insulator on the channel with PET-MAD, 10 runs (295 atoms): 1,444 to 1,833 s each on 16 vCPUs (AMD EPYC).", "r²SCAN relaxation of the stack in the DFT code, 10 runs (385 atoms): 438 to 1,100 s each on 16 vCPUs (Intel Xeon)."]}